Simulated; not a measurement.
{"formula": "Au4GaSb", "space_group": "P-1", "property": "electric field gradients and quadrupole couplings", "method": {"name": "r²SCAN", "program": "dft", "known_error": "These runs use's own PAW data, which differ from the ground state's."}, "notes": ["The gradients are for atoms at rest. Vzz is the tensor's principal value of largest size. A coupling is the size of eQVzz/h, for the isotope's tabulated quadrupole moment Q (Stone, IAEA, INDC(NDS)-0833, 2021). A site's number counts its element's sites in the structure's order.", "Spin–orbit coupling is left out, which can move the gradients at and beside Au and Sb. In our tests it moved some heavy elements' by next to nothing, and Bi's in Bi₂Se₃ by over half."], "caution": "Some of these results are doubtful; see the notes after them.", "values": {"sites": {"Au1": {"Vzz_1e21_V_per_m2": 16.3, "asymmetry": 0.41, "Vzz_axis": "at 89° to its shortest bond (to Ga)", "isotope": "197Au", "quadrupole_coupling_size_MHz": 215, "highest_NQR_line_MHz": 110}, "Au2": {"Vzz_1e21_V_per_m2": 8.78, "asymmetry": 0.82, "Vzz_axis": "towards a neighbouring Sb", "isotope": "197Au", "quadrupole_coupling_size_MHz": 116, "highest_NQR_line_MHz": 64.2}, "Ga": {"Vzz_1e21_V_per_m2": -10.4, "asymmetry": 0.45, "isotope": "69Ga", "quadrupole_coupling_size_MHz": 43.2, "highest_NQR_line_MHz": 22.3}, "Sb": {"Vzz_1e21_V_per_m2": -5.95, "asymmetry": 0.46, "isotope": "121Sb", "quadrupole_coupling_size_MHz": 78.2, "highest_NQR_line_MHz": 22.6}}}, "structure": {"cell": {"a": 4.054, "b": 4.236, "c": 7.433, "alpha": 103.91, "beta": 90.81, "gamma": 105.52}, "sites": [["Au", "2i", 0.2847, 0.4737, 0.8496], ["Au", "2i", 0.3531, 0.024, 0.316], ["Ga", "1a", 0, 0, 0], ["Sb", "1g", 0, 0.5, 0.5]], "relaxed_in": "r²SCAN", "starting_structure": "a calculated one from the Alexandria database"}, "ground_state": {"method": "r²SCAN", "program": "dft", "energy_above_hull_meV_per_atom": 81, "magnetic_order": "none"}, "notes_on_the_results": {"notes": ["By Löwdin's projections in the DFT code, Au1's d orbitals hold 9.67 electrons, and dxy + dx²−y² − (dxz + dyz)/2 − dz² is −0.04, with z along the axis of Vzz; Au2's d orbitals hold 9.68 electrons, and dxy + dx²−y² − (dxz + dyz)/2 − dz² is −0.02, with z along the axis of Vzz. These counts move charge from anions to cations, so they compare only between sites with like neighbours, and to about 0.03 electron. A positive imbalance makes Vzz more positive, but uneven p orbitals, which aren't counted, often outweigh it.", "The gradient at Au1 and Au2 is less sure than the known error says. Those of linear gold(I) were 11 to 38% too small, and those of square-planar gold(III) up to 1.9 mm/s off, most of all where the measured one is near zero.", "At Ga and Sb, a coarser mesh of k-points may change the gradient by up to a quarter, or by 0.04 × 10²¹ V/m² where it is small.", "Where the asymmetry is near 1, Vzz's sign and axis say little."]}, "run_times": {"this_property": ["r²SCAN single point with electric field gradients (6 atoms, 3,456 k-points): 68 s on 16 vCPUs (Intel Xeon).", "r²SCAN single point with electric field gradients on a coarser k-mesh as a check (6 atoms, 1,638 k-points): 41 s on 16 vCPUs (Intel Xeon).", "r²SCAN single point (6 atoms, 840 k-points): 39 s on 16 vCPUs (Intel Xeon).", "Together these used 39 vCPU-minutes."]}}